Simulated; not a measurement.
{"series": "Core levels after a step on bare Co(0001): MF₆ dissociates at its bond to F", "what_changes": "the central atom M", "about": "These values are gathered from the members' own records, and the series may have further members that aren't given here. A pair of members is compared in the methods that have both. The methods disagree on it if two put it in opposite orders, each by more than any stated margin, and it's otherwise too close to tell if one is within that margin. Signs are counted likewise. A percentage is null where the mean size is within the margin. Agreement between methods doesn't show that they're right.", "quantities": [{"quantity": "F 1s binding energy from the Fermi level, in eV", "methods_and_checks": ["Plane-wave PAW DFT in VASP 6.6.1, as the difference of total energies with and without a core hole, corrected on a surface for the hole's periodic images. Each functional takes the same structure, which r²SCAN+rVV10 in our DFT code relaxed, mostly from a learned potential's proposal. Each element's binding energies are tied to one measured line, so the functionals' agreement on their size shows little, and it's their changes between members that test them. The runs have a frozen core, and on our test molecules r²SCAN's 2p shifts of Al, Si, P and S were on average 6 to 7% larger than all-electron PySCF's, by up to 0.6 eV, and some metals' were off by as large a share or more. A small shift whose initial- and final-state parts nearly cancel can be off by a larger one. A member with unlike atoms of an element gives the sort that its note names. Unless the quantity names an element, that atom can be of another element from one member to the next, as the one that binds comes first. Outside metals each face has its own zero, its vacuum level, so a change of binding energy between faces includes that of their potentials, and spectra wouldn't show it as it stands. Members can differ in their site and coverage, and their own records have the known errors."], "members": [{"member": "Mo", "note": "1s of F, bonded to 3 Co of the surface; its sort is unchecked against measurements", "r²SCAN": 683.73, "RPBE": 683.69, "PBEsol": 683.8}, {"member": "W", "note": "1s of F, bonded to 3 Co of the surface; its sort is unchecked against measurements", "r²SCAN": 683.78, "RPBE": 683.75, "PBEsol": 683.85}], "agreement": {"margin": 0.1, "all methods": {"on_each_member's_sign": {"agree": 2, "disagree": 0}, "on_each_pair's_order": {"agree": 0, "disagree": 0, "too_close_to_tell": 1}}, "RPBE against r²SCAN": {"on_each_member's_sign": {"agree": 2, "disagree": 0}, "on_each_pair's_order": {"agree": 0, "disagree": 0, "too_close_to_tell": 1}, "mean_difference": -0.035, "mean_absolute_difference_as_percent_of_the_mean_size": 0.0, "mean_absolute_difference_in_changes_between_members_as_percent_of_their_mean_size": null}, "PBEsol against r²SCAN": {"on_each_member's_sign": {"agree": 2, "disagree": 0}, "on_each_pair's_order": {"agree": 0, "disagree": 0, "too_close_to_tell": 1}, "mean_difference": 0.07, "mean_absolute_difference_as_percent_of_the_mean_size": 0.0, "mean_absolute_difference_in_changes_between_members_as_percent_of_their_mean_size": null}}}, {"quantity": "shift from the substrate's own line, of a surface atom that the species has changed, in eV", "methods_and_checks": ["Plane-wave PAW DFT in VASP 6.6.1, as the difference of total energies with and without a core hole, corrected on a surface for the hole's periodic images. Each functional takes the same structure, which r²SCAN+rVV10 in our DFT code relaxed, mostly from a learned potential's proposal. Each element's binding energies are tied to one measured line, so the functionals' agreement on their size shows little, and it's their changes between members that test them. The runs have a frozen core, and on our test molecules r²SCAN's 2p shifts of Al, Si, P and S were on average 6 to 7% larger than all-electron PySCF's, by up to 0.6 eV, and some metals' were off by as large a share or more. A small shift whose initial- and final-state parts nearly cancel can be off by a larger one. A member with unlike atoms of an element gives the sort that its note names. Unless the quantity names an element, that atom can be of another element from one member to the next, as the one that binds comes first. Outside metals each face has its own zero, its vacuum level, so a change of binding energy between faces includes that of their potentials, and spectra wouldn't show it as it stands. Members can differ in their site and coverage, and their own records have the known errors."], "members": [{"member": "Mo", "note": "2p3/2 of surface Co bonded to 9 Co, and to F of the species; its own record has a doubt; its sort is unchecked against measurements", "r²SCAN": -0.06, "RPBE": -0.12, "PBEsol": -0.12}, {"member": "W", "note": "2p3/2 of surface Co bonded to 9 Co, and to F of the species; its own record has a doubt; its sort is unchecked against measurements", "r²SCAN": -0.1, "RPBE": -0.19, "PBEsol": -0.2}], "agreement": {"margin": 0.1, "all methods": {"on_each_member's_sign": {"agree": 0, "disagree": 0, "too_close_to_tell": 2}, "on_each_pair's_order": {"agree": 0, "disagree": 0, "too_close_to_tell": 1}}, "RPBE against r²SCAN": {"on_each_member's_sign": {"agree": 0, "disagree": 0, "too_close_to_tell": 2}, "on_each_pair's_order": {"agree": 0, "disagree": 0, "too_close_to_tell": 1}, "mean_difference": -0.075, "mean_absolute_difference_as_percent_of_the_mean_size": null, "mean_absolute_difference_in_changes_between_members_as_percent_of_their_mean_size": null}, "PBEsol against r²SCAN": {"on_each_member's_sign": {"agree": 0, "disagree": 0, "too_close_to_tell": 2}, "on_each_pair's_order": {"agree": 0, "disagree": 0, "too_close_to_tell": 1}, "mean_difference": -0.08, "mean_absolute_difference_as_percent_of_the_mean_size": null, "mean_absolute_difference_in_changes_between_members_as_percent_of_their_mean_size": null}}}]}